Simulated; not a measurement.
{"formula": "DyVO4", "space_group": "I4_1/amd", "property": "the gap and the moments in a hybrid functional", "method": {"name": "a hybrid functional, starting from the crystal as relaxed in r²SCAN", "program": "dft", "settings": {"hybrid": "B3LYP"}, "run_in": "B3LYP", "as_run": ["The DFT code calculated the crystal as relaxed in r²SCAN, with no atom moved, in B3LYP, which has 20% exact exchange at every range, with parameters fitted to molecules."], "in_general": "Bands and any moments are made self-consistent in the hybrid from the ground state's magnetic order, with atoms held and without spin–orbit coupling. The less a crystal screens, the more exact exchange it needs. In our tests against 125 nonmagnetic solids' measured gaps, HSE06 was mostly nearer where PBE0 gave under 5 eV, which averaged 0.5 too wide. PBE0 was nearer above. Beyond 6.5 eV both fell short. The DFT code gives the levels and the moments, and our own scripts find the band edges among them.", "caveats": ["The 4f electrons of Dy are held in the core, so these bands lack their levels, some of which may really lie inside a gap.", "Our PAW files hold the 4f electrons of Dy in the core, as those of a trivalent ion, so its 4f moments and levels are left out unless a method treats that shell by name."]}, "notes": ["The DFT code calculated the crystal as relaxed in r²SCAN, with no atom moved, in B3LYP, which has 20% exact exchange at every range, with parameters fitted to molecules.", "The 4f electrons of Dy are held in the core, so these bands lack their levels, some of which may really lie inside a gap."], "values": {"band_gap_by_B3LYP_in_eV": 4.77}, "structure": {"origin_choice": 2, "cell": {"a": 7.121, "c": 6.269}, "sites": [["Dy", "4a", 0, 0.75, 0.125], ["V", "4b", 0, 0.25, 0.375], ["O", "16h", 0, 0.066, 0.2007]], "relaxed_in": "r²SCAN", "starting_structure": "a measured one from the Crystallography Open Database"}, "notes_on_the_results": {"notes": ["Band gap (B3LYP): 4.77 eV, direct, at Γ. r²SCAN's own gap is 3.34 eV, and direct."]}, "run_times": {"this_calculation": ["B3LYP single point with band energies (12 atoms, 32 k-points, bands at 1 k-point): 20 s on 16 vCPUs (Intel Xeon)."]}}